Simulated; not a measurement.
{"formula": "TiIrPdZn", "space_group": "I-4m2", "property": "optical response and colour of a metal", "method": {"name": "r²SCAN", "program": "dft", "known_error": "In our tests on 21 metals, its reflectance near 633 nm missed the measured one by 4 percentage points in the median, but by 19 to 28 in copper, TiN and AuAl₂, and in an earlier test by 38 in VN."}, "notes": ["The spectrum is that of independent particles, without local fields or spin–orbit coupling. The free electrons' damping isn't calculated, but taken as 0.1 eV. The transitions between bands are smeared by 0.1 eV, and their lifetimes, which would smooth peaks and dips, are left out.", "A reflectance is a flat surface's at normal incidence, and the colour is that of its mirror reflection in daylight. They and ε are means over polarisations. The film is free-standing and has that mean ε, and the sunlight is AM1.5G. The sphere is far smaller than the wavelength, and a value for a range is a mean over photon energy.", "The lowest plasmon is taken as the first energy at which ε₁ rises through zero with an ε₂ under 2, or under 5 if that zero is sharp. The strongest peak of energy loss can lie far higher. Over 8 eV ε₁ often grazes zero, so the plasmon can be many eV wide, and another zero could have counted. Its energy hasn't been tested against measurement."], "caution": "Some of these results are doubtful; see the notes after them.", "structure": {"cell": {"a": 4.063, "c": 6.936}, "sites": [["Ti", "2a", 0, 0, 0], ["Ir", "2c", 0, 0.5, 0.25], ["Pd", "2d", 0, 0.5, 0.75], ["Zn", "2b", 0, 0, 0.5]], "relaxed_in": "r²SCAN", "starting_structure": "a calculated one from the Alexandria database"}, "values": {"unscreened_plasma_energy_of_free_electrons_eV": 4.63, "least_unscreened_plasma_energy_over_polarisations_eV": 2.16, "polarisation_of_plasmon_and_onset": "along c", "lowest_plasmon_eV": 13.32, "interband_onset_eV": null, "reflectance_percent": {"450 nm": 53, "550 nm": 53, "633 nm": 53, "650 nm": 53}, "permittivity_at_633_nm": {"ε1": 8.3, "ε2": 26}, "interband_ε2": {"0.5 eV": 24, "0.75 eV": 28, "1 eV": 24, "1.25 eV": 23, "1.5 eV": 24, "2 eV": 25, "3 eV": 21, "5 eV": 8.6}, "colour_CIELAB": {"L*": 78, "a*": 0, "b*": 0, "C*": 0}, "sunlight_absorbed_by_an_opaque_piece_percent": 42, "daylight_through_a_10_nm_film_percent": 17, "width_of_hyperbolic_range_eV": 0.0, "absorption_of_a_small_sphere_in_water_um2_per_um3": {"400 to 700 nm": 11, "700 to 1350 nm": 4.6}, "mean_interband_ε2_from_800_to_2500_nm": 25}, "ground_state": {"method": "r²SCAN", "program": "dft", "energy_above_hull_meV_per_atom": 61, "magnetic_order": "none"}, "notes_on_the_results": {"notes": ["The free electrons' plasma energy is 4.63 eV (2.2 across c and 7.4 along c). The plasmon is given for light polarised along c, where the crystal conducts best. That polarisation's ε₁ first rises through zero at 1.76 eV, but with an ε₂ of 14 that is too damped to count as a plasmon. The lowest zero that is sharp, or has little loss, is the plasmon at 13.32 eV.", "For light polarised along c, the ε₂ of the transitions between bands is already over 1 at 0.3 eV, the lowest energy that is looked at, so no onset is given. A clear window, in which it stays under 1 just above the plasmon, is looked for only where the plasmon lies under 5 eV.", "At 633 nm, by axis, ε is 11 + 32i across c and 2.6 + 14i along c. Depending on the polarisation, it reflects 57% across c and 44% along c, a contrast of 13 points.", "The absorption of a small sphere of it in water has no strong, clear peak between 0.5 and 5 eV, but rises to 61 μm² per μm³ by 5 eV. The sphere's plasmon needs ε₁ near −3.5 and a small ε₂.", "From 0.3 eV, the lowest energy that is looked at, to 1.75 eV, ε₁ is negative for one polarisation and positive for another, and that is the widest of several such stretches. But to count as hyperbolic it has to be larger in size than ε₂ in both, and no such range is 0.05 eV wide. Within that stretch it comes nearest at 0.56 eV, where ε is 29 + 36i across c and −149 + 40i along c.", "Its free electrons move almost only along one direction. Such a metal often opens a gap by a Peierls distortion, which needs a larger cell or less symmetry than the relaxation allows."]}, "run_times": {"this_property": ["r²SCAN single point with independent-particle optics (4 atoms, 1,024 k-points, 64 bands, k·p interpolation between the k-points): 49 s on 4 vCPUs (AMD EPYC)."]}}